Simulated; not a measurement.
{"formula": "C26H24CoN2O12", "space_group": "P-1", "property": "band gap and magnetic moments under pressure", "method": {"name": "r²SCAN+rVV10, from cells of slightly less and more volume with the shape and atoms relaxed, at 0 K", "program": "dft", "known_error": "In our tests of r²SCAN on nine mostly stiff crystals without moments, the gap's dE/d ln V was on average 1.0 eV from the measured one and its dE/dP 7 meV per GPa, though a soft crystal's error per GPa can be many times that, and those tests say nothing of a magnet's slopes."}, "notes": ["Its molecules, chains or layers are only weakly bound to one another, so the modulus, and any slope per GPa, is rough.", "The remaining notes are on the crystal's structure and ground state.", "Without a U, the gap in r²SCAN+rVV10 of a compound with moments on an open d shell can be several times too narrow.", "r²SCAN+rVV10 can choose the wrong magnetic order, or give one to a crystal that really has none."], "caution": "The crystal's structure or ground state is in some doubt; see the notes after the results.", "structure": {"cell": {"a": 6.699, "b": 8.358, "c": 11.18, "alpha": 86.4, "beta": 90.3, "gamma": 83.95}, "sites": [["N", "2i", 0.0943, 0.8009, 0.8995], ["H", "2i", 0.077, 0.5419, 0.1763], ["H", "2i", 0.1341, 0.3267, 0.036], ["H", "2i", 0.1993, 0.7792, 0.2162], ["H", "2i", 0.2025, 0.0362, 0.6198], ["H", "2i", 0.2457, 0.6114, 0.5004], ["H", "2i", 0.3045, 0.8594, 0.3592], ["H", "2i", 0.2917, 0.4088, 0.3502], ["H", "2i", 0.3329, 0.9071, 0.8242], ["H", "2i", 0.3071, 0.0493, 0.1381], ["H", "2i", 0.3462, 0.094, 0], ["H", "2i", 0.4052, 0.706, 0.6747], ["H", "2i", 0.4349, 0.7471, 0.2101], ["Co", "1a", 0, 0, 0], ["C", "2i", 0.0137, 0.3251, 0.1004], ["C", "2i", 0.0202, 0.5539, 0.8212], ["C", "2i", 0.1712, 0.5619, 0.736], ["C", "2i", 0.1892, 0.2133, 0.8087], ["C", "2i", 0.1935, 0.2756, 0.68], ["C", "2i", 0.2056, 0.4394, 0.6474], ["C", "2i", 0.2121, 0.1623, 0.5941], ["C", "2i", 0.2413, 0.485, 0.5277], ["C", "2i", 0.2431, 0.8069, 0.8203], ["C", "2i", 0.2507, 0.2089, 0.4752], ["C", "2i", 0.2649, 0.3713, 0.4426], ["C", "2i", 0.2846, 0.0871, 0.3844], ["C", "2i", 0.2841, 0.693, 0.7368], ["O", "2i", 0.037, 0.1457, 0.8438], ["O", "2i", 0.278, 0.9374, 0.4266], ["O", "2i", 0.2929, 0.0143, 0.0567], ["O", "2i", 0.3196, 0.737, 0.2632], ["O", "2i", 0.3197, 0.1259, 0.2793], ["O", "2i", 0.3419, 0.2251, 0.8715]], "relaxed_in": "r²SCAN+rVV10", "starting_structure": "a measured one from the Crystallography Open Database"}, "values": {"gap_slope_with_pressure_meV_per_GPa": -80.7, "gap_slope_with_log_volume_eV": 1.41, "least_direct_gap_slope_with_log_volume_eV": 1.41, "log_moment_slope_with_log_volume": null, "hydrostatic_bulk_modulus_GPa": 17.5}, "ground_state": {"method": "r²SCAN+rVV10", "program": "dft", "energy_above_hull_meV_per_atom": 161, "band_gap_eV": 1.56, "magnetic_order": "ferromagnetic", "kind_of_order_is_decided_in_this_method": false}, "notes_on_the_results": {"notes": ["With 2% less and more volume (steps of 0.02 in ln V), and the shape and atoms relaxed, in the same magnetic order, the pressure changes by +0.37 and −0.33 GPa, which is a bulk modulus of 17.5 GPa. Each 1% of volume changes a by 0.58%, b by 0.27% and c by 0.12%, and the angles too.", "The r²SCAN+rVV10 gap changes by −29 meV when squeezed and by +27 meV when stretched, so dE/d ln V is 1.41 eV and dE/dP is −80.7 meV per GPa.", "The gap stays direct, so the least direct gap has nearly the same slope.", "The moments are too weak for a slope, at 0.048 μB per atom. From the squeezed cell to the stretched one, the integral of the spin density's size is 0.049, 0.048 and 0.048 μB per atom.", "The remaining notes are on the crystal's structure and ground state.", "Its volume ends 5% smaller than in the measured structure from which it began. The calculation leaves out thermal and zero-point expansion.", "The magnetic order is undecided, since the lowest states are too close to rank with confidence."]}, "run_times": {"this_property": ["r²SCAN+rVV10 relaxation in a fixed cell, 11 runs (65 atoms, 72 k-points, spin-polarised): from 1.7 min (1 step) to 5.5 min (10 steps) on 16 vCPUs (AMD EPYC), summing to 45 min.", "r²SCAN+rVV10 single point with band energies, 3 runs (65 atoms, 72 k-points, bands at 52 k-points, spin-polarised): 92 s to 1.9 min each on 16 vCPUs (AMD EPYC), summing to 5.2 min.", "Together these used 13 vCPU-hours."]}}